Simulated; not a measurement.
{"step": "Hf(NH2)I4* → Hf(NH2)I3* + I*", "face": "HfN(100)", "about": "Part of a network of reactions for the thermal atomic layer deposition of HfN on itself. The slab was cut from the crystal at rev-vdW-DF2's lattice (a = 4.529 Å), and is 6.9 Å thick, with its lowest 50% of atoms held and Hf and N outermost. In rev-vdW-DF2 it had the lowest surface energy of 6 endings with the film's own formula, of 6 low-index faces that aren't polar, each in its smallest cell. In rev-vdW-DF2's tests of this slab with Cl, CO and an adatom, a finer k-mesh than the energies' moved an energy of adsorption by up to 0.02 eV (1.1%), a wider cell (where the site was the same) by 0.01 eV (0.6%), and more held layers by 0.07 eV (3.0%), where the percentages are of those energies' mean size. Its low work function can bring the program's warning of density in the vacuum, but 7.5 Å more vacuum moved the energies of NH₃, NH₂ and Br by at most 0.001 eV (0.1% of their binding). Vibrations are taken on a rigid slab, so by the reduced mass the stretch of a bond to one of its N, other than H's, can be a quarter or more too low.", "method": "Plane-wave PAW DFT in our DFT code. rev-vdW-DF2 made the structures and vibrations, from starts that learned potentials proposed, and r²SCAN+rVV10, optB88-vdW and RPBE are single points on those structures. optB88-vdW is close kin to rev-vdW-DF2, so their agreement shows little, and RPBE has no dispersion, so it binds large fragments too weakly. A star marks what is adsorbed. Each fragment is alone in its cell on a clean face, where a film that grows is crowded and rough. Energies are electronic, with no zero-point energy unless they say so. The slab is Hf40N40, with its lowest 40 atoms held, in a cell of 1.03 nm² by 25 Å, with a dipole correction. Its k-mesh is 2×2 shifted for structures and 3×3 for energies, which are extrapolated from a Gaussian smearing of 0.2 eV. Each energy had a search for lower electronic states. rev-vdW-DF2's also tested for a magnet, and the other methods have spin only where it found one. Wavenumbers are with the slab held still, so by the reduced mass the stretch of a bond to one of its atoms is too low, by up to about half where that atom is much the lighter. Reactants and products are each at their lowest found, and apart, from runs that aren't among those timed here. Atoms count as bonded within 1.22 times the sum of their covalent radii plus 0.1 Å, and hollows of different stacking aren't told apart.", "search": "The learned potential PET-MAD began 18 scans and 40 guesses with the bonds half made, and refined the lowest, which it also tried at 24 other places. Another learned potential climbed from 32 copies of the lowest tops. DFT tried 2 of the lowest paths, and a lower one may exist. Moves between sites and conformers are taken to be faster than the step. One calculator jumped between all these structures, which is the likely cause of any warning on its trajectory's energy.", "known_errors": ["Against 15 barriers of small molecules on Ru, Rh, Ir and NiAl, derived from measurements (three are those of functionals that match molecular beams, one of them RPBE), the mean absolute error was 0.41 eV (46% of the mean size) in rev-vdW-DF2, 0.50 (55%) in r²SCAN+rVV10, 0.35 (39%) in optB88-vdW and 0.16 (18%) in RPBE. On average rev-vdW-DF2 put the 7 from the gas 0.56 eV (77%) too low, the 5 splittings on the surface 0.29 eV (31%) too low and the 3 recombinations 0.28 eV (22%) too high. In rev-vdW-DF2, 29 differences between them of over 0.2 eV (0.87 on average) were 58% off, and 86% had the right sign. So rev-vdW-DF2 missed our pass mark (0.2 eV and 25%, with differences under 50% off and 85% right in sign). RPBE met it. Trends between faces are barely tested. No measured case had a halogen, a precursor or a large ligand, or was on Mo or a silicide.", "In all 26 whole reactions that were checked against tabulated enthalpies (of metal halides, carbonyls and RuO₄), all four methods put the way from the gaseous precursor to the film too far uphill, by a mean 1.6 to 1.9 eV a molecule (47% to 57% of the mean size). Their spread doesn't show this error, and how it's shared among the steps is unknown.", "A random 162 steps were searched again on PET-MAD alone, about three times as hard and from another seed. In rev-vdW-DF2 its top was over 0.1 eV lower (about 14% of a typical barrier) in 24, and that much higher in 11. Only 10 of the lower ones were converged saddles that lead to the products, and those were at most 0.5 eV lower.", "As a test of the program alone, VASP made r²SCAN+rVV10 single points on the same structures for 1099 steps of smaller fragments without spin. Its barriers differed from our DFT code's by a mean 0.004 eV (0.6% of their mean size), and by at most 0.03."], "outcome": "The top is a saddle that was converged on DFT's forces, with a negative curvature along its mode. DFT relaxations from its two sides gave the structures before and after it. Those could stop at 0.05 eV/Å, so either may be a shelf and no true minimum.", "top_above_the_reactants_eV": {"rev-vdW-DF2": 0.28, "r²SCAN+rVV10": 0.25, "optB88-vdW": 0.23, "RPBE": 0.28, "range": "0.05 eV, 19% of their mean size (0.05 eV without RPBE)"}, "reaction_energy_eV": {"rev-vdW-DF2": -0.9, "r²SCAN+rVV10": -1.03, "optB88-vdW": -0.92, "RPBE": -0.88, "range": "0.15 eV, 16% of their mean size (0.13 eV without RPBE)", "signs": "agree"}, "rates": {"about": "By transition-state theory, at kT/h over the highest in free energy of the top and the two sides, with no tunnelling, diffusion or count of equivalent paths. Where two fragments meet, a constant is per site, and is to be multiplied by both coverages. The adsorbate's atoms vibrate harmonically on a rigid slab, with imaginary modes and those under 50 cm⁻¹ raised to that, which understates the entropy of what is loosely bound.", "°C": [200, 300, 400], "forward": {"rev-vdW-DF2_zero_point_change_to_the_top_eV": -0.01, "rev-vdW-DF2_prefactor_over_the_top_at_300_°C_per_s": "2.9e+12", "log10_rate_constant_per_s": {"rev-vdW-DF2": [9.5, 10.1, 10.4], "r²SCAN+rVV10": [9.8, 10.3, 10.6], "optB88-vdW": [10.0, 10.5, 10.8], "RPBE": [9.6, 10.1, 10.5], "range": [0.5, 0.4, 0.4], "range_without_RPBE": [0.5, 0.4, 0.4]}}, "backward": {"rev-vdW-DF2_zero_point_change_to_the_top_eV": -0.01, "rev-vdW-DF2_prefactor_over_the_top_at_300_°C_per_s": "2.8e+12", "log10_rate_constant_per_s": {"rev-vdW-DF2": [0.0, 2.2, 3.7], "r²SCAN+rVV10": [-1.2, 1.2, 2.9], "optB88-vdW": [0.2, 2.4, 3.9], "RPBE": [0.1, 2.3, 3.8], "range": [1.4, 1.2, 1.0], "range_without_RPBE": [1.4, 1.2, 1.0]}}}, "in_rev-vdW-DF2": {"apart": {"Hf(NH2)I4*": "Hf to 4 Hf and 1 N; I to 1 Hf (×3); N to 1 Hf", "Hf(NH2)I3*": "Hf to 4 Hf and 1 N; I to 1 Hf (×3); N to 1 Hf", "I*": "I to 1 Hf"}, "along_the_path": {"before": {"eV_against_the_top_on_the_structures_mesh": -0.27, "parting_Hf1–I5_Å": 2.91, "bonded": "Hf to 4 Hf and 1 N; I to 1 Hf (×3); N to 1 Hf"}, "top": {"eV_against_the_top_on_the_structures_mesh": 0.0, "parting_Hf1–I5_Å": 4.2, "bonded": "Hf to 4 Hf and 1 N; I to 1 Hf (×2); I to 2 Hf; N to 1 Hf"}, "after": {"eV_against_the_top_on_the_structures_mesh": -0.96, "parting_Hf1–I5_Å": 6.34, "bonded": "Hf to 4 Hf and 1 N; I to 1 Hf (×3); I to 2 Hf; N to 1 Hf"}}, "at_the_top": {"bonds_to_the_slab_Å": {"Hf1–N(s)": [2.28], "Hf1–Hf(s)": [3.21, 3.24, 3.32, 3.4], "I2–Hf(s)": [2.92], "I4–Hf(s)": [2.94], "I5–Hf(s)": [2.89, 3.56], "N6–Hf(s)": [2.23]}, "own_bonds_Å": {"Hf1–I2": 2.96, "Hf1–I3": 2.78, "Hf1–I4": 2.88, "Hf1–N6": 2.2, "N6–H7": 1.03, "N6–H8": 1.03}, "bader_charge_e": -1.22, "bader_charges_e": {"Hf1": 1.7, "I2": -0.59, "I3": -0.56, "I4": -0.56, "I5": -0.59, "N6": -1.34, "H7": 0.36, "H8": 0.37}, "work_function_eV": {"clean": 2.87, "with_it": 4.58}, "d_band_centre_of_the_bonded_atoms_when_clean_eV": 1.44, "largest_move_of_a_slab_atom_Å": 0.18, "wavenumbers_cm-1": "19i 23 33 38 42 50 57 75 93 98 105 120 125 133 148 171 401 453 493 655 728 1480 3314 3395", "structure_Å": "Hf1 0.00 0.00 2.36; I2 -1.23 -2.65 2.84; I3 -0.77 0.60 4.96; I4 2.56 -1.20 2.88; I5 -2.75 3.15 2.73; N6 1.04 1.94 2.26; H7 1.91 1.96 2.79; H8 0.43 2.65 2.69; Hf(s) 2.15 -1.12 -0.03; Hf(s) -0.93 -2.12 -0.01; Hf(s) 1.12 1.96 0.03; Hf(s) -1.97 0.98 0.01; N(s) 0.11 -0.08 0.09; Hf(s) -2.94 3.98 -0.03"}}, "run_times": ["a search for a fragment's poses with the learned potential PET-MAD (88 atoms): 290 s on 16 vCPUs (Intel Xeon).", "a search for a step's saddles with the learned potential PET-MAD (88 atoms): 842 s on 16 vCPUs (AMD EPYC).", "rev-vdW-DF2 search for a saddle and its ends in our DFT code, with the learned potential PET-MAD choosing the steps (88 atoms): 1,239 s on 16 vCPUs (Intel Xeon).", "rev-vdW-DF2 relaxation of a slab in our DFT code (80 atoms): 41 s on 16 vCPUs (AMD EPYC).", "rev-vdW-DF2 single point on a slab in our DFT code, with a search for lower electronic states, 3 runs (80 to 88 atoms): 50 to 1,332 s each on 16 vCPUs (AMD EPYC, Intel Xeon).", "r²SCAN+rVV10 single point on a slab in our DFT code, with a search for lower electronic states, 2 runs (80 to 88 atoms): 185 to 410 s each on 16 vCPUs (AMD EPYC, Intel Xeon).", "optB88-vdW single point on a slab in our DFT code, with a search for lower electronic states, 2 runs (80 to 88 atoms): 68 to 95 s each on 16 vCPUs (AMD EPYC).", "RPBE single point on a slab in our DFT code, with a search for lower electronic states, 2 runs (80 to 88 atoms): 60 to 89 s each on 16 vCPUs (AMD EPYC).", "searches for saddles and their ends with a learned potential, and not DFT (88 atoms): 28 s on one shared H100.", "rev-vdW-DF2 force constants of an adsorbate by finite differences in our DFT code, 2 runs (88 atoms): 562 to 607 s each on 16 vCPUs (AMD EPYC)."]}